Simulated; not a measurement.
{"formula": "BaFe2GeN2", "space_group": "P2_1/m", "property": "orbital make-up of the electronic states", "method": {"name": "r²SCAN, with Löwdin's projections of the states", "program": "our DFT code", "known_error": "In our tests on 61 crystals, our DFT code and VASP agreed within 0.05 eV on a centre and 1 point on a share nine times in ten, but another choice of orbitals often changes a share by 10 to 60% of itself, and typically moves a centre by 0.1 eV, or by 0.3 for an early metal's d and 0.7 for a metal's p."}, "notes": ["Our DFT code projects the states on free atoms' orbitals, made orthogonal by Löwdin's method, and our own script averages over energy, so counts and shares are approximate.", "A shell's centre is the mean energy of the middle 80% of its filled states, over all its element's atoms, and its marks are the means around their 10% and 90% points. Its count includes its share of the bonds, so a formally empty shell has one too.", "What a shell has below the lowest energy that is counted, as in the 2s bands of N, O and F, is left out, so its count can be short.", "Energies are from the Fermi level, and states are counted down to −12 eV, or −17 for Ba 5p and Ge 4s. A shell may have gaps between its marks, so its centre is a mean and needn't be a level. Weight in a distant band can pull a mark far out, and the centre too.", "Densities of states are of both spins, and are converged to about 5%, except beside narrow peaks and in dips. Those at the Fermi level are averaged over about 0.1 eV, so beside a steep edge they take in its tail.", "The rest of the states lies in shells that aren't named, such as most elements' outer s, or in no orbital, as between the atoms. Most metals' empty p shells aren't projected on, so their neighbours' counts and shares take in part of that weight.", "The empty d shell of Ba is projected on for the shares, and not for the counts.", "The d shell of Ba is wide enough to take in part of the neighbours' states, so its weight at the Fermi level can be too high.", "These states are calculated without spin–orbit coupling, which would split Ba 5p.", "The remaining notes are on the crystal's structure and ground state.", "r²SCAN can give a metal moments that are too large, or that the real one lacks, and can choose the wrong order."], "caution": "The crystal's structure or ground state is in some doubt; see the notes after the results.", "structure": {"cell": {"a": 6.486, "b": 4.974, "c": 7.391, "beta": 111.7}, "sites": [["Ba", "2e", 0.1814, 0.25, 0.3477], ["Fe", "4f", 0.3622, 0.5003, 0.8083], ["Ge", "2e", 0.701, 0.25, 0.9384], ["N", "2e", 0.1647, 0.25, 0.7213], ["N", "2e", 0.6131, 0.25, 0.3465]], "relaxed_in": "r²SCAN", "starting_structure": "a calculated one from the Alexandria database"}, "values": {"filled_shells": {"Ba 5p": {"electrons_per_atom": 6.0, "centre_eV": -13.16, "lower_mark_eV": -13.6, "upper_mark_eV": -12.9}, "Fe 3d": {"electrons_per_atom": 6.5, "centre_eV": -2.67, "lower_mark_eV": -5.1, "upper_mark_eV": -0.6}, "Ge 4s": {"electrons_per_atom": 1.6, "centre_eV": -8.46, "lower_mark_eV": -9.3, "upper_mark_eV": -3.6}, "Ge 4p": {"electrons_per_atom": 3.0, "centre_eV": -2.37, "lower_mark_eV": -4.3, "upper_mark_eV": -0.7}, "N 2p": {"electrons_per_atom": 4.1, "centre_eV": -4.0, "lower_mark_eV": -5.2, "upper_mark_eV": -1.4}}, "states_at_the_fermi_level_per_eV_per_atom": 0.25, "mean_states_per_eV_per_atom_in_ranges_from_the_fermi_level": {"−1.5 to 0 eV": 0.64, "−0.3 to 0 eV": 0.44, "0 to 0.3 eV": 0.28, "0 to 1.5 eV": 0.33}, "shares_at_the_fermi_level_percent": {"Fe 3d": 53, "N 2p": 18, "Ge 4p": 15, "Ba 5d": 7, "Ge 4s": 2, "the rest": 5}, "states_at_the_fermi_level_per_eV_per_atom_of_its_element": {"Ba 5d": 0.1, "Fe 3d": 0.39, "Ge 4s": 0.028, "Ge 4p": 0.23, "N 2p": 0.13}}, "ground_state": {"method": "r²SCAN", "program": "our DFT code", "energy_above_hull_meV_per_atom": 135, "magnetic_order": "antiferromagnetic"}, "notes_on_the_results": {"notes": ["Within 1.5 eV of the Fermi level the density of states, per eV and atom and averaged over about 0.1 eV, is highest (1.37) at −0.80 eV. It stays above half of that from −0.93 to −0.68 eV. Within 1.5 eV of the Fermi level it is lowest (0.14) at +0.50 eV.", "The remaining notes are on the crystal's structure and ground state.", "Without a U, r²SCAN may turn an insulating nitride with moments into a metal: in our tests HSE06 opened a gap of over 0.3 eV in 12 of 40 such metals."]}, "run_times": {"this_property": ["Our DFT code, r²SCAN single point with density of states, 2 runs (24 atoms, 126 k-points, 650-point k-mesh for the density of states, spin-polarised): 2.1 to 2.4 min each on 16 vCPUs (AMD EPYC).", "Of these, the runs added for the analysis of the shells (methods run: r²SCAN) used 39 vCPU-minutes.", "Of these, the runs added for the analysis of the Fermi level (methods run: r²SCAN) used 33 vCPU-minutes.", "A calculation may also rest on runs that weren't added for it."]}}